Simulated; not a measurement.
{"formula": "CaPd4SnP2", "space_group": "P4/mmm", "property": "orbital make-up of the electronic states", "method": {"name": "r²SCAN, with Löwdin's projections of the states", "program": "our DFT code", "known_error": "In our tests on 61 crystals, our DFT code and VASP agreed within 0.05 eV on a centre and 1 point on a share nine times in ten, but another choice of orbitals often changes a share by 10 to 60% of itself, and typically moves a centre by 0.1 eV, or by 0.3 for an early metal's d and 0.7 for a metal's p."}, "notes": ["Our DFT code projects the states on free atoms' orbitals, made orthogonal by Löwdin's method, and our own script averages over energy, so counts and shares are approximate.", "A shell's centre is the mean energy of the middle 80% of its filled states, over all its element's atoms, and its marks are the means around their 10% and 90% points. Its count includes its share of the bonds, so a formally empty shell has one too.", "Energies are from the Fermi level, and states are counted down to −12 eV, or −17 for Sn 5s, Sn 5p and P 3p. A shell may have gaps between its marks, so its centre is a mean and needn't be a level. Weight in a distant band can pull a mark far out, and the centre too.", "Densities of states are of both spins, and are converged to about 5%, except beside narrow peaks and in dips. Those at the Fermi level are averaged over about 0.1 eV, so beside a steep edge they take in its tail.", "The rest of the states lies in shells that aren't named, such as most elements' outer s, or in no orbital, as between the atoms. Most metals' empty p shells aren't projected on, so their neighbours' counts and shares take in part of that weight.", "The empty d shell of Ca is projected on for the shares, and not for the counts.", "The d shell of Ca is wide enough to take in part of the neighbours' states, so its weight at the Fermi level can be too high.", "These states are calculated without spin–orbit coupling, which would split Sn 5p."], "structure": {"cell": {"a": 4.246, "c": 7.847}, "sites": [["Ca", "1a", 0, 0, 0], ["Pd", "4i", 0, 0.5, 0.2889], ["Sn", "1b", 0, 0, 0.5], ["P", "2h", 0.5, 0.5, 0.1408]], "relaxed_in": "r²SCAN", "starting_structure": "a calculated one from the Alexandria database"}, "values": {"filled_shells": {"Pd 4d": {"electrons_per_atom": 9.3, "centre_eV": -3.57, "lower_mark_eV": -5.4, "upper_mark_eV": -1.9}, "Sn 5s": {"electrons_per_atom": 1.5, "centre_eV": -8.0, "lower_mark_eV": -9.2, "upper_mark_eV": -1.8}, "Sn 5p": {"electrons_per_atom": 2.7, "centre_eV": -3.68, "lower_mark_eV": -5.7, "upper_mark_eV": -0.5}, "P 3p": {"electrons_per_atom": 3.8, "centre_eV": -4.65, "lower_mark_eV": -7.3, "upper_mark_eV": -0.9}}, "states_at_the_fermi_level_per_eV_per_atom": 0.38, "mean_states_per_eV_per_atom_in_ranges_from_the_fermi_level": {"−1.5 to 0 eV": 0.46, "−0.3 to 0 eV": 0.41, "0 to 0.3 eV": 0.4, "0 to 1.5 eV": 0.34}, "shares_at_the_fermi_level_percent": {"Pd 4d": 38, "Sn 5p": 21, "P 3p": 18, "Ca 3d": 7, "Sn 5s": 1, "the rest": 13}, "states_at_the_fermi_level_per_eV_per_atom_of_its_element": {"Ca 3d": 0.22, "Pd 4d": 0.3, "Sn 5s": 0.039, "Sn 5p": 0.66, "P 3p": 0.28}}, "ground_state": {"method": "r²SCAN", "program": "our DFT code", "energy_above_hull_meV_per_atom": 36, "magnetic_order": "none"}, "notes_on_the_results": {"notes": ["Within 1.5 eV of the Fermi level the density of states, per eV and atom and averaged over about 0.1 eV, is highest (0.57) at −1.35 eV. Within 1.5 eV of the Fermi level it is lowest (0.28) at the upper end of that range."]}, "run_times": {"this_property": ["Our DFT code, r²SCAN single point with density of states, 2 runs (8 atoms, 405 k-points, 2,304-point k-mesh for the density of states): 15 s each on 16 vCPUs (AMD EPYC).", "Of these, the runs added for the analysis of the shells (methods run: r²SCAN) used 4.0 vCPU-minutes.", "Of these, the runs added for the analysis of the Fermi level (methods run: r²SCAN) used 4.0 vCPU-minutes.", "A calculation may also rest on runs that weren't added for it."]}}